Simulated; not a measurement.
{"formula": "CuTe2Br", "space_group": "P2_1/c", "property": "Seebeck coefficient against doping and temperature", "of": {"carriers": "electrons"}, "method": {"name": "Boltzmann equation at a constant relaxation time, on r²SCAN's bands with spin–orbit coupling and without rVV10", "program": "The DFT code and BoltzTraP2 26.3.1", "known_error": "In our tests on 18 doped crystals with gaps under 1 eV in r²SCAN, it missed 76 measured coefficients by 24 μV/K in the median, and nine in ten by under 100. Our checks add no k-points between the lines that a note describes, so a value can occasionally be off by several times what they show, above all where many bands cross near an edge, as in a supercell."}, "notes": ["Each mass is that of one parabolic band with as many electrons and the same conductivity or Seebeck coefficient. Those are of the electrons alone, and count the undoped crystal's own among them.", "The values without an axis are for grains of all orientations side by side. In so low a symmetry the axes are the conductivity's principal ones, which are found anew at each doping and temperature.", "While one sign of carrier conducts, the coefficient depends on how the relaxation time changes with energy, and not on its length. The second set of values has scattering in proportion to the density of states, which in doped crystals missed measurements by more, nearly always falling short, and sometimes had the wrong sign.", "Doping only moves the Fermi level in the static crystal's bands, which is crude at 10²¹ per cm³. Phonon drag and polarons are left out, and whether the crystal can be so doped or so heated isn't calculated.", "The remaining notes are on the crystal's structure and ground state.", "r²SCAN+rVV10 puts Cu's and Ag's filled d levels too high, so such a compound's gap is typically 0.6 to 1.1 eV too narrow, and can close."], "caution": "Some of these results are doubtful; see the notes after them.", "structure": {"cell": {"a": 8.346, "b": 5.024, "c": 12.31, "beta": 116.66}, "sites": [["Cu", "4e", 0.1814, 0.1487, 0.25], ["Te", "4e", 0.2727, 0.0054, 0.6396], ["Te", "4e", 0.418, 0.7009, 0.857], ["Br", "4e", 0.0907, 0.0988, 0.8841]], "relaxed_in": "r²SCAN+rVV10", "starting_structure": "a calculated one from the Materials Project"}, "values": {"net_doping_per_cm3": [1e+18, 1e+19, 1e+20, 1e+21], "seebeck_coefficient_microvolt_per_K": {"300 K": [-465, -273, -128, -51], "600 K": [-552, -408, -230, -87], "900 K": [-254, -372, -285, -116]}, "seebeck_coefficient_with_scattering_by_density_of_states_microvolt_per_K": {"300 K": [-393, -200, -42, -32], "600 K": [-488, -303, -124, -55], "900 K": [-375, -347, -193, -81]}, "seebeck_coefficient_by_axis_microvolt_per_K": {"best conducting": {"300 K": [-472, -280, -134, -50], "600 K": [-583, -412, -231, -86], "900 K": [-397, -423, -285, -116]}, "second": {"300 K": [-461, -269, -126, -51], "600 K": [-545, -407, -229, -88], "900 K": [-220, -359, -284, -115]}, "third": {"300 K": [-451, -258, -108, -51], "600 K": [-453, -396, -223, -90], "900 K": [36, -229, -284, -121]}}, "conductivity_over_relaxation_time_1e18_per_ohm_m_s": {"300 K": [0.037, 0.36, 3.0, 20], "600 K": [0.03, 0.27, 2.5, 18], "900 K": [0.19, 0.3, 2.1, 16]}, "conductivity_over_relaxation_time_by_axis_1e18_per_ohm_m_s": {"best conducting": {"300 K": [0.052, 0.52, 4.6, 30], "600 K": [0.045, 0.4, 3.8, 27], "900 K": [0.25, 0.44, 3.2, 25]}, "second": {"300 K": [0.044, 0.42, 3.5, 22], "600 K": [0.035, 0.31, 2.9, 21], "900 K": [0.23, 0.35, 2.4, 19]}, "third": {"300 K": [0.015, 0.14, 1.0, 6.1], "600 K": [0.011, 0.094, 0.83, 5.6], "900 K": [0.096, 0.12, 0.71, 5.4]}}, "undoped_seebeck_coefficient_microvolt_per_K": {"600 K": -280, "900 K": -227}, "undoped_seebeck_coefficient_with_scattering_by_density_of_states_microvolt_per_K": {"600 K": -551, "900 K": -376}, "undoped_seebeck_coefficient_by_axis_microvolt_per_K": {"best conducting": {"600 K": -505, "900 K": -387}, "second": {"600 K": -240, "900 K": -191}, "third": {"600 K": 139, "900 K": 74}}, "undoped_conductivity_over_relaxation_time_1e18_per_ohm_m_s": {"600 K": 0.012, "900 K": 0.18}, "undoped_conductivity_over_relaxation_time_by_axis_1e18_per_ohm_m_s": {"best conducting": {"600 K": 0.014, "900 K": 0.23}, "second": {"600 K": 0.014, "900 K": 0.22}, "third": {"600 K": 0.0064, "900 K": 0.096}}, "undoped_carriers_of_each_sign_per_cm3": {"600 K": 3.1e+17, "900 K": 6.2e+18}, "fermi_level_above_the_conduction_band_bottom_eV": {"300 K": [-0.07, -0.01, 0.08, 0.23], "600 K": [-0.22, -0.1, 0.03, 0.22], "900 K": [-0.25, -0.2, -0.04, 0.2]}, "conductivity_mass_in_electron_masses": {"300 K": [0.76, 0.78, 0.93, 1.4], "600 K": [1.0, 1.0, 1.1, 1.6], "900 K": [1.3, 1.3, 1.4, 1.7]}, "seebeck_mass_in_electron_masses": {"300 K": [0.8, 0.82, 1.1, 1.7], "600 K": [1.2, 1.2, 1.3, 1.5], "900 K": [1.4, 1.4, 1.4, 1.4]}, "highest_power_factor_over_relaxation_time_1e10_W_per_m_K2_s": {"300 K": 7.7, "600 K": 17, "900 K": 25}, "doping_at_that_power_factor_per_cm3": {"300 K": 5e+20, "600 K": 4e+20, "900 K": 5e+20}, "seebeck_coefficient_at_that_power_factor_microvolt_per_K": {"300 K": -84, "600 K": -141, "900 K": -165}, "with_a_coefficient_of_at_least_100_microvolt_per_K": {"highest_power_factor_over_relaxation_time_1e10_W_per_m_K2_s": {"300 K": 6.8}, "doping_at_that_power_factor_per_cm3": {"300 K": 3e+20}, "seebeck_coefficient_at_that_power_factor_microvolt_per_K": {"300 K": -101}}, "gap_of_these_bands_eV": 0.69}, "ground_state": {"method": "r²SCAN+rVV10", "program": "dft", "energy_above_hull_meV_per_atom": 0, "magnetic_order": "none"}, "notes_on_the_results": {"notes": ["The undoped crystal's own electrons and holes change the coefficient by 10 μV/K or more up to 10¹⁸ per cm³ at 600 K and up to 10¹⁹ at 900 K, and the second set's often at heavier doping and lower temperature too. Those values hang on the gap, and on giving electrons and holes the same relaxation time. r²SCAN usually makes a gap too narrow. HSE06 gives these bands a gap of 1.25 eV.", "The bands have a gap of 0.69 eV, against a gap of 0.71 eV without spin–orbit coupling.", "Within 0.3 eV of their bottom, the conduction bands have minima at Γ (one valley) and at a point near k = (0.5, 0.21, 0) (2 valleys, 0.16 eV higher). Here k is in the reciprocal axes of the conventional cell. Valleys with a barrier of under 15 meV between them count as one. Where two bands cross, the interpolation can make the crossing look like a valley.", "The sums count the calculated bands' states within 1.2 eV of the band edges, with BoltzTraP2's limit on the Fermi function's argument (fd._FD_XMAX) set to 60. For the second set, our script finds the mean squared velocity at each energy in bins of 0.005 meV, on up to eight randomly shifted k-meshes.", "BoltzTraP2 interpolated the bands from 610 k-points that symmetry leaves distinct, and misses further points near the edges by about 2 meV. The crystal's lattice planes lie up to 11.0 Å apart, so each k-point near a band edge was put on a line of 12 across the zone, at right angles to those planes. As a check, the sums were repeated with lines of half as many, and with a Fourier series that is smoother from one line to the next, each time with other random shifts. That changes the given tables of Seebeck coefficients and conductivities by 4% or less, with a coefficient's size taken as at least 86 μV/K and at most 500.", "The undoped values hang on the gap, and the coefficient above all on the assumption that electrons and holes have the same relaxation time. At 300 K so few carriers cross the gap that they aren't given.", "The highest power factor is sought among the dopings of 10¹⁷ to 10²¹ per cm³ that give the coefficient the carriers' own sign, and leave the Fermi level within 0.5 eV of the gap. At 300 K its coefficient is under 100 μV/K in size, so the carriers' own conduction of heat would leave a poor thermoelectric."]}, "run_times": {"this_property": ["r²SCAN single point (16 atoms, 24 k-points): 14 s on 4 vCPUs (AMD EPYC).", "r²SCAN single point (16 atoms, 96 k-points): 18 s on 16 vCPUs (AMD EPYC).", "r²SCAN single point with band energies, 3 runs (16 atoms, 48 k-points): from 21 s (bands at 70 k-points) to 33 s (bands at 117 k-points) on 16 vCPUs (AMD EPYC), summing to 80 s.", "r²SCAN+SOC single point with band energies, 4 runs (16 atoms, 48 k-points): from 47 s (bands at 33 k-points) to 98 s (bands at 97 k-points) on 16 vCPUs (Intel Xeon), summing to 5.0 min.", "r²SCAN+SOC single point with band energies, 3 runs (16 atoms, 48 k-points): from 78 s (bands at 120 k-points) to 2.1 min (bands at 119 k-points) on 16 vCPUs (Intel Xeon), summing to 5.4 min.", "BoltzTraP2, band interpolation and Boltzmann transport, 3 runs (16 atoms, 19 bands): from 12 s to 14 s (both of those: 610 irreducible k-points) on 4 vCPUs (AMD EPYC), summing to 39 s.", "BoltzTraP2, band interpolation and search for valleys (16 atoms, 19 bands, 257 irreducible k-points): 2 s on 4 vCPUs (AMD EPYC).", "Together these used 3.3 vCPU-hours."]}}